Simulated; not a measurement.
{"material": "P4/nmm BiOCl(001) on Im-3m Ta(110)", "what": "A dielectric film's permittivity, and the inverse capacitance of its ideal interface, calculated in r²SCAN+rVV10", "check_against_measurements": "The interface capacitance from this method failed its check against measurements, so it is only an ideal, abrupt interface's and shouldn't be taken for a real device's. On six measured capacitors it did worse than guessing, being about 60 m²/F too low for two of amorphous Al₂O₃, for which sapphire stood in, and from 7 too low to 9 too high for the others. The permittivities were far better than guessing, but also missed the bars that were set beforehand: the static one through a few crystals with soft modes, and the electronic one narrowly.", "cell": {"method": "Both lattices are from r²SCAN+rVV10 in VASP, and the electrode is strained to fit the film. This is the pair's smallest fit, whose faces needn't be those that would grow. The learned potential PET-MAD, with D3's dispersion, relaxed 32 placings and chose the endings and how the two lie. r²SCAN+rVV10 in our DFT code then relaxed the stack to 0.01 eV/Å, within any symmetry that it nearly had, and with the electrode's last 3 Å held where that potential left it. The DFT runs have no spin. It wasn't searched for unstable modes, and nothing tests whether the two would react.", "film": {"bulk_lattice_lengths_A": [3.893, 3.893, 7.352], "atoms": 90, "thickness_between_outer_atoms_A": 35.6, "plane_at_the_interface_before_relaxing": "3 Cl"}, "electrode": {"bulk_lattice_lengths_A": [3.294, 3.294, 3.294], "atoms": 30, "thickness_between_outer_atoms_A": 9.3, "plane_at_the_interface_before_relaxing": "6 Ta", "strain_in_the_plane": "+2.4% and −3.5%"}, "shortest_distance_across": "2.48 Å, from the electrode's Ta to the film's Cl"}, "definitions": "The permittivity is along the film's normal. For a film of thickness t, 1/C per area is t/(ε ε₀) plus this one interface's inverse capacitance, and a capacitor's other interface adds its own. t counts from where the film would begin if all its atoms had the density of its middle, and each Å by which that plane is moved into the film adds 11.29/ε m²/F. A negative value only means that the film acts thinner than t. The added oxide thickness is the same quantity in Å of SiO₂. The electrode's imperfect screening is included. A small part of that, the Fermi level's rise within its bands, was worked out from its levels outside the program. Here t counts from 1.61 Å above the electrode's highest atom. Our DFT code's own output counts t from the input's dielectric_boundary, midway between the two sides, and lacks that small part, so it prints another value.", "with_relaxed_ions": {"method": "r²SCAN+rVV10, on 5×3 k-points with 0.15 eV of Gaussian smearing. A charged sheet over the film draws in 3×10¹² electrons per cm², and the values come from a straight line through the potential's change in the film. The ions relax in its field, at 0 K, with the film free along its normal and in shear but clamped in its plane. Constant forces cancel those that the first relaxation left.", "program": "Our DFT code (PAW, 500 eV)", "known_error": "The permittivity was a median of 4% from measurements at room temperature, on 39 crystals, but four of the five measured above 30 came out 18 to 110% too high. The inverse capacitance failed its check, and in trials on about 40 stacks a thicker film, a tighter relaxation or an electrode's finer k-mesh moved it by up to 0.8 m²/F, but for one that then fell into another structure.", "errors_from_the_lines_bend_and_any_leak_alone": {"permittivity": 0.08, "inverse_capacitance_m2_per_F": 0.1}, "static_permittivity": 11.8, "inverse_interface_capacitance_m2_per_F": 2.2, "added_oxide_thickness_A": 0.8}, "with_frozen_ions": {"method": "r²SCAN+rVV10, on 5×3 k-points with 0.15 eV of Gaussian smearing. A charged sheet over the film draws in 3×10¹² electrons per cm², and the values come from a straight line through the potential's change in the film. The ions are frozen.", "program": "Our DFT code (PAW, 500 eV)", "known_error": "The permittivity was 5% too high on average, against 36 measured crystals. This inverse capacitance wasn't compared with measurements. A k-mesh twice as fine moved it by up to 0.3 m²/F on ten electrodes. VASP repeated it within 0.5 on five of the six stacks that had a value in both codes.", "errors_from_the_lines_bend_and_any_leak_alone": {"permittivity": 0.01, "inverse_capacitance_m2_per_F": 0.1}, "electronic_permittivity": 4.76, "inverse_interface_capacitance_m2_per_F": 0.3, "added_oxide_thickness_A": 0.1}, "bulk_crystal": {"method": "The dielectric response of the film's bulk crystal in r²SCAN+rVV10, along the film's normal, at 0 K and in a fixed cell", "program": "our DFT code", "known_error": "Against measurements, the electronic value was 5% too high on average (41 crystals). The static one was a median of 5% off (43), but up to 60% too high where a mode is soft, and over three times too high in rutile.", "pressure_at_this_lattice_GPa": -0.1, "static_permittivity": 11.8, "electronic_permittivity": 4.77}, "structure": {"about": "As relaxed above. The first 90 atoms are the film's.", "cell_in_the_plane_A": [[3.893, 3.893], [-7.786, 3.893]], "symbols": "Cl Bi O O Bi Cl Cl Bi O O Bi Cl Cl Bi O O Bi Cl Cl Bi O O Bi Cl Cl Bi O O Bi Cl Cl Bi O O Bi Cl Cl Bi O O Bi Cl Cl Bi O O Bi Cl Cl Bi O O Bi Cl Cl Bi O O Bi Cl Cl Bi O O Bi Cl Cl Bi O O Bi Cl Cl Bi O O Bi Cl Cl Bi O O Bi Cl Cl Bi O O Bi Cl Ta Ta Ta Ta Ta Ta Ta Ta Ta Ta Ta Ta Ta Ta Ta Ta Ta Ta Ta Ta Ta Ta Ta Ta Ta Ta Ta Ta Ta Ta", "positions_A": "-1.88 4.02 52.65; -3.83 5.97 51.28; -3.83 4.02 50.03; -1.88 5.97 50.03; -1.88 4.02 48.78; -3.83 5.97 47.45; -1.88 4.02 45.25; -3.83 5.97 43.92; -3.83 4.02 42.67; -1.88 5.97 42.67; -1.88 4.02 41.42; -3.83 5.97 40.09; -1.88 4.02 37.89; -3.82 5.97 36.56; -3.82 4.02 35.31; -1.88 5.97 35.31; -1.88 4.02 34.06; -3.82 5.97 32.73; -1.88 4.02 30.54; -3.83 5.97 29.20; -3.83 4.02 27.96; -1.88 5.97 27.96; -1.88 4.02 26.71; -3.81 5.96 25.37; -1.90 4.00 23.17; -3.72 5.86 21.87; -3.90 4.01 20.65; -1.90 6.03 20.57; -2.47 3.31 17.68; -3.89 6.40 17.19; -5.77 4.02 52.65; 0.07 2.07 51.28; 0.07 0.13 50.03; 2.01 2.07 50.03; -5.77 4.02 48.78; 0.07 2.07 47.45; -5.77 4.02 45.25; 0.07 2.07 43.92; 0.07 0.13 42.67; 2.01 2.07 42.67; -5.77 4.02 41.42; 0.07 2.07 40.09; -5.77 4.02 37.89; 0.07 2.07 36.56; 0.07 0.13 35.31; 2.01 2.07 35.31; -5.77 4.02 34.06; 0.07 2.07 32.73; -5.77 4.02 30.54; 0.07 2.07 29.20; 0.07 0.13 27.95; 2.02 2.08 27.95; -5.77 4.02 26.70; 0.06 2.09 25.37; -5.79 4.07 23.19; -0.03 2.17 21.87; 0.10 0.21 20.53; -5.69 6.00 20.54; -5.71 4.00 19.55; 0.59 2.03 17.06; 2.01 4.02 52.65; 0.07 5.97 51.28; 0.07 4.02 50.03; -1.88 2.07 50.03; 2.01 4.02 48.78; -3.83 2.07 47.45; 2.01 4.02 45.25; -3.83 2.07 43.92; 0.07 4.02 42.67; -1.88 2.07 42.67; 2.01 4.02 41.42; -3.83 2.07 40.09; 2.01 4.02 37.89; -3.82 2.07 36.56; 0.07 4.02 35.31; -1.88 2.07 35.31; 2.01 4.02 34.06; -3.82 2.07 32.73; 2.02 4.02 30.54; -3.82 2.08 29.21; 0.07 4.02 27.96; -1.88 2.07 27.96; 2.01 4.02 26.70; -3.83 2.07 25.37; 2.06 4.00 23.19; 0.04 5.94 21.80; 0.12 3.99 20.57; -1.89 1.99 20.65; 1.99 4.07 19.56; -0.64 5.49 17.17; 0.89 4.59 6.00; 2.52 4.26 8.22; 0.90 4.57 10.60; 2.52 4.27 12.93; 0.91 4.61 15.29; -1.05 2.64 6.00; 0.57 2.32 8.22; -1.06 2.65 10.58; 0.58 2.32 12.91; -1.08 2.59 15.22; -7.54 3.94 6.00; -5.92 3.61 8.22; -7.54 3.95 10.58; -5.92 3.64 12.89; -7.50 4.01 15.21; -2.35 5.24 6.00; -0.73 4.91 8.22; -2.34 5.23 10.58; -0.73 4.90 12.97; -2.45 5.22 15.31; -5.59 5.89 6.00; -3.97 5.56 8.22; -5.58 5.90 10.57; -3.95 5.56 12.91; -5.51 5.89 15.23; -4.30 3.29 6.00; -2.67 2.97 8.22; -4.30 3.29 10.59; -2.70 2.98 12.92; -4.34 3.29 15.18"}, "notes_on_the_results": {"warnings": ["At the interface, 1 Bi of the film's atoms lost at least half of their bonds within it."]}, "run_times": ["structure search with the learned potential PET-MAD and D3 (120 atoms): 167 s on 16 vCPUs (Intel Xeon).", "r²SCAN+rVV10 relaxation of the stack in our DFT code (120 atoms): 2,042 s on 16 vCPUs (AMD EPYC).", "r²SCAN+rVV10 gating of the stack with frozen ions in our DFT code (120 atoms): 547 s on 32 vCPUs (AMD EPYC).", "r²SCAN+rVV10 gating of the stack with relaxed ions in our DFT code (120 atoms): 2,839 s on 60 vCPUs (Intel Xeon).", "r²SCAN+rVV10 dielectric response of the bulk crystal in our DFT code (6 atoms): 39 s on 16 vCPUs (AMD EPYC)."]}